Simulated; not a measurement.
{"formula": "Sr2WO5", "space_group": "Pnma", "property": "Seebeck coefficient against doping and temperature", "of": {"carriers": "holes"}, "method": {"name": "Boltzmann equation at a constant relaxation time, on HSE06's bands with spin–orbit coupling, as our own script fitted them to its levels and r²SCAN's", "program": "The DFT code and BoltzTraP2 26.3.1", "known_error": "In our only tests with gaps over 1 eV in r²SCAN, on three oxides and TiCoSb, whose gaps reach 2.2 eV, it fell short of all 14 measured coefficients, typically by a third. Our checks add no k-points between the lines that a note describes, so a value can occasionally be off by several times what they show, above all where many bands cross near an edge, as in a supercell."}, "notes": ["Each mass is that of one parabolic band with as many holes and the same conductivity or Seebeck coefficient.", "The values without an axis are for grains of all orientations side by side.", "While one sign of carrier conducts, the coefficient depends on how the relaxation time changes with energy, and not on its length. The second set of values has scattering in proportion to the density of states, which in doped crystals missed measurements by more, nearly always falling short, and sometimes had the wrong sign.", "Doping only moves the Fermi level in the static crystal's bands, which is crude at 10²¹ per cm³. Phonon drag and polarons are left out, and whether the crystal can be so doped or so heated isn't calculated.", "The remaining notes are on the crystal's structure and ground state.", "A real form can lie above another if it is made at high pressure or temperature. DFT can also misrank two forms, as r²SCAN puts rutile above anatase, and hcp Co above bcc.", "In a wide-gap oxide of Ti, V, Nb, Ta, Mo or W, the gap in r²SCAN is typically 0 to 15% below the measured edge of absorption, by our tests."], "caution": "Some of these results are doubtful; see the notes after them.", "values": {"net_doping_per_cm3": [1e+18, 1e+19, 1e+20, 1e+21], "seebeck_coefficient_microvolt_per_K": {"300 K": [688, 490, 295, 124], "600 K": [785, 587, 389, 198], "900 K": [833, 635, 437, 241]}, "seebeck_coefficient_with_scattering_by_density_of_states_microvolt_per_K": {"300 K": [628, 430, 234, 48], "600 K": [727, 528, 331, 139], "900 K": [798, 600, 402, 212]}, "seebeck_coefficient_by_axis_microvolt_per_K": {"a": {"300 K": [684, 485, 290, 121], "600 K": [779, 581, 383, 191], "900 K": [817, 619, 420, 223]}, "b": {"300 K": [683, 485, 289, 113], "600 K": [782, 583, 386, 195], "900 K": [840, 641, 443, 250]}, "c": {"300 K": [730, 532, 340, 176], "600 K": [812, 614, 416, 219], "900 K": [838, 639, 441, 241]}}, "conductivity_over_relaxation_time_1e18_per_ohm_m_s": {"300 K": [0.0087, 0.087, 0.84, 6.3], "600 K": [0.0042, 0.042, 0.42, 3.6], "900 K": [0.0027, 0.027, 0.27, 2.5]}, "conductivity_over_relaxation_time_by_axis_1e18_per_ohm_m_s": {"a": {"300 K": [0.0077, 0.076, 0.74, 5.3], "600 K": [0.0036, 0.036, 0.35, 3.0], "900 K": [0.0022, 0.022, 0.22, 2.0]}, "b": {"300 K": [0.016, 0.16, 1.5, 11], "600 K": [0.0073, 0.073, 0.72, 6.1], "900 K": [0.0047, 0.047, 0.47, 4.3]}, "c": {"300 K": [0.0027, 0.027, 0.27, 2.6], "600 K": [0.0018, 0.018, 0.18, 1.7], "900 K": [0.0013, 0.013, 0.13, 1.2]}}, "fermi_level_below_the_valence_band_top_eV": {"300 K": [-0.15, -0.09, -0.03, 0.05], "600 K": [-0.37, -0.25, -0.13, -0.01], "900 K": [-0.62, -0.44, -0.26, -0.08]}, "conductivity_mass_in_electron_masses": {"300 K": [3.2, 3.2, 3.3, 4.5], "600 K": [6.6, 6.7, 6.8, 7.8], "900 K": [10, 10, 10, 11]}, "seebeck_mass_in_electron_masses": {"300 K": [4.5, 4.5, 4.5, 4.7], "600 K": [4.8, 4.8, 4.8, 4.7], "900 K": [4.6, 4.6, 4.6, 4.5]}, "highest_power_factor_over_relaxation_time_1e10_W_per_m_K2_s": {"300 K": 10, "600 K": 14, "900 K": 15}, "doping_at_that_power_factor_per_cm3": {"300 K": 5e+20, "600 K": 1e+21, "900 K": 1e+21}, "seebeck_coefficient_at_that_power_factor_microvolt_per_K": {"300 K": 169, "600 K": 198, "900 K": 241}, "gap_of_these_bands_eV": 4.32}, "structure": {"cell": {"a": 7.21, "b": 5.548, "c": 10.946}, "sites": [["Sr", "4c", 0.021, 0.25, 0.2166], ["Sr", "4c", 0.3173, 0.25, 0.9149], ["W", "4c", 0.3124, 0.25, 0.5644], ["O", "4a", 0, 0, 0], ["O", "4c", 0.227, 0.25, 0.3955], ["O", "4c", 0.4594, 0.25, 0.7042], ["O", "8d", 0.1605, 0.002, 0.61]], "relaxed_in": "r²SCAN", "starting_structure": "a calculated one from the Materials Project"}, "ground_state": {"method": "r²SCAN", "program": "dft", "energy_above_hull_meV_per_atom": 13, "magnetic_order": "none"}, "notes_on_the_results": {"notes": ["The bands are r²SCAN's, corrected by a fit to HSE06's own levels at 36 k-points. Near the edges the fit misses a point that is left out of it by about 3 meV, on average.", "The bands have a gap of 4.32 eV, against a gap of 3.30 eV in r²SCAN with spin–orbit coupling.", "Within 0.3 eV of their top, the valence bands have maxima at the zone-boundary point k = (0.5, 0, 0.5) (one valley, shared by 2 bands), at the zone-boundary point k = (0, 0.5, 0.5) (one valley, shared by 2 bands, 0.07 eV lower), at Γ (one valley, 0.08 eV lower), at the zone-boundary point k = (0.5, 0, 0.5) (one valley, shared by 2 bands, 0.12 eV lower) and further off at other points. Here k is in the reciprocal axes of the conventional cell. Valleys with a barrier of under 15 meV between them count as one. Where two bands cross, the interpolation can make the crossing look like a valley.", "The sums count the calculated bands' states within 1.2 eV of the band edges, with BoltzTraP2's limit on the Fermi function's argument (fd._FD_XMAX) set to 60. For the second set, our script finds the mean squared velocity at each energy in bins of 0.005 meV, on up to eight randomly shifted k-meshes.", "BoltzTraP2 interpolated the bands from 326 k-points that symmetry leaves distinct, and misses further points near the edges by about 1 meV. The crystal's lattice planes lie up to 10.9 Å apart, so each k-point near a band edge was put on a line of 12 across the zone, at right angles to those planes. As a check, the sums were repeated with lines of half as many, and with a Fourier series that is smoother from one line to the next, each time with other random shifts. That changes the given tables of Seebeck coefficients and conductivities by 4% or less, with a coefficient's size taken as at least 86 μV/K and at most 500.", "The highest power factor is sought among the dopings of 10¹⁷ to 10²¹ per cm³ that give the coefficient the carriers' own sign, and leave the Fermi level within 0.5 eV of the gap. At 600 and 900 K it is still rising at one of those limits.", "The remaining notes are on the crystal's structure and ground state.", "The crystal lies 13 meV per atom above another structure of this formula, one from our own calculations in space group C2/m."]}, "run_times": {"this_property": ["r²SCAN+SOC single point with band energies, 11 runs (32 atoms, 24 k-points): from 25 s (bands at 6 k-points) to 7.8 min (bands at 50 k-points) on 16 vCPUs, summing to 25 min.", "Gaussian-process model of a hybrid's correction to the bands, 3 runs: 2 to 3 s each on 4 vCPUs (AMD EPYC), summing to 7 s.", "HSE06+SOC single point with band energies, 5 runs (32 atoms, 12 k-points, bands at 6 k-points, light settings): 2.4 to 2.6 min each on 32 vCPUs (AMD EPYC), summing to 12 min.", "BoltzTraP2, band interpolation and Boltzmann transport, 3 runs (32 atoms, 28 bands): from 18 s to 21 s (both of those: 326 irreducible k-points) on 4 vCPUs (AMD EPYC), summing to 58 s.", "BoltzTraP2, band interpolation and search for valleys (32 atoms, 28 bands, 182 irreducible k-points): 2 s on 4 vCPUs (AMD EPYC).", "Together these used 14 vCPU-hours."]}}